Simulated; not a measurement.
{"formula": "In5Ga2Bi2", "space_group": "Cmce", "property": "orbital make-up of the electronic states", "method": {"name": "r²SCAN+rVV10, with Löwdin's projections of the states", "program": "our DFT code", "known_error": "In our tests on 61 crystals, our DFT code and VASP agreed within 0.05 eV on a centre and 1 point on a share nine times in ten, but another choice of orbitals often changes a share by 10 to 60% of itself, and typically moves a centre by 0.1 eV, or by 0.3 for an early metal's d and 0.7 for a metal's p."}, "notes": ["Our DFT code projects the states on free atoms' orbitals, made orthogonal by Löwdin's method, and our own script averages over energy, so counts and shares are approximate.", "A shell's centre is the mean energy of the middle 80% of its filled states, over all its element's atoms, and its marks are the means around their 10% and 90% points. Its count includes its share of the bonds, so a formally empty shell has one too.", "Energies are from the Fermi level, and states are counted down to −17 eV. A shell may have gaps between its marks, so its centre is a mean and needn't be a level. Weight in a distant band can pull a mark far out, and the centre too.", "Densities of states are of both spins, and are converged to about 5%, except beside narrow peaks and in dips. Those at the Fermi level are averaged over about 0.1 eV, so beside a steep edge they take in its tail.", "The rest of the states lies in shells that aren't named, such as most elements' outer s, or in no orbital, as between the atoms.", "These states are calculated without spin–orbit coupling, which would split Bi 6p and In 5p."], "structure": {"cell": {"a": 16.583, "b": 7.518, "c": 7.504}, "sites": [["In", "4a", 0, 0, 0], ["In", "16g", 0.1238, 0.1777, 0.3237], ["Ga", "8f", 0, 0.123, 0.6233], ["Bi", "8d", 0.2164, 0, 0]], "relaxed_in": "r²SCAN+rVV10", "starting_structure": "a calculated one from the Alexandria database"}, "values": {"filled_shells": {"In 5s": {"electrons_per_atom": 1.3, "centre_eV": -4.54, "lower_mark_eV": -8.4, "upper_mark_eV": -1.1}, "In 5p": {"electrons_per_atom": 1.6, "centre_eV": null, "lower_mark_eV": null, "upper_mark_eV": -0.7}, "Ga 4s": {"electrons_per_atom": 1.2, "centre_eV": -5.87, "lower_mark_eV": -9.4, "upper_mark_eV": -1.6}, "Ga 4p": {"electrons_per_atom": 2.1, "centre_eV": -3.77, "lower_mark_eV": null, "upper_mark_eV": -0.7}, "Bi 6s": {"electrons_per_atom": 1.8, "centre_eV": -10.77, "lower_mark_eV": -12.0, "upper_mark_eV": -4.9}, "Bi 6p": {"electrons_per_atom": 3.1, "centre_eV": -2.73, "lower_mark_eV": -6.0, "upper_mark_eV": -0.6}}, "states_at_the_fermi_level_per_eV_per_atom": 0.46, "mean_states_per_eV_per_atom_in_ranges_from_the_fermi_level": {"−1.5 to 0 eV": 0.44, "−0.3 to 0 eV": 0.42, "0 to 0.3 eV": 0.48, "0 to 1.5 eV": 0.47}, "shares_at_the_fermi_level_percent": {"In 5p": 33, "Bi 6p": 26, "In 5s": 17, "Ga 4p": 16, "Ga 4s": 4, "Bi 6s": 2, "the rest": 3}, "states_at_the_fermi_level_per_eV_per_atom_of_its_element": {"In 5s": 0.14, "In 5p": 0.27, "Ga 4s": 0.088, "Ga 4p": 0.33, "Bi 6s": 0.033, "Bi 6p": 0.55}}, "ground_state": {"method": "r²SCAN+rVV10", "program": "our DFT code", "energy_above_hull_meV_per_atom": 70, "magnetic_order": "none"}, "notes_on_the_results": {"notes": ["Part of In 5p lies far down, among the s bands, which pull its lower mark down to −10.3 eV, and can pull its centre too, which comes out at −4.00 eV, so neither is given as a value.", "Part of Ga 4p lies far down, among the s bands, which pull its lower mark down to −7.9 eV, so that isn't given as a value.", "Within 1.5 eV of the Fermi level the density of states, per eV and atom and averaged over about 0.1 eV, is highest (0.50) at −0.95 eV. Within 1.5 eV of the Fermi level it is lowest (0.40) at −0.40 eV.", "The remaining notes are on the crystal's structure and ground state.", "Started from a learned potential's guess instead, DFT relaxes the crystal into another form, with space group Cmce and 26.20 Å³ per atom, which is 5 meV per atom lower."]}, "run_times": {"this_property": ["Our DFT code, r²SCAN+rVV10 single point with density of states (18 atoms, 5×5×5 k-mesh, 900-point k-mesh for the density of states): 2.2 min on 16 vCPUs (Intel Xeon)."]}}